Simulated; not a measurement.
{"defect": "a dangling bond on Ga, backed by two As and one O", "passivant": "Ge in place of the Ga", "place": "0.7 Å into the GaAs from interface 1, the upper cation-terminated (001) face of GaAs under Al₂O₃", "stack": "Al₂O₃ on Ga-terminated GaAs(001)", "series": ["one dangling bond's passivants (at H115, a dangling bond on Ga, backed by two As and one O) in a stack of Al₂O₃ on Ga-terminated GaAs(001), by the passivant"], "model": "The clean cell has 257 atoms and is 11.3 × 11.3 Å in the plane. It repeats 18 Å of GaAs and 13 Å of amorphous Al₂O₃, with no vacuum. The cell is a periodic stack of 18 Å of GaAs(001), at its own r²SCAN lattice in the plane, and 13 Å of amorphous Al₂O₃, of about 3.2 g/cm³. The channel's two faces have 31 Ga–O and 2 Ga–H bonds. The film has just enough oxygen to close every shell. The learned potentials NEP89 and PET-MAD melted the film and cooled it over about 140 ps, with restraints that kept the faces' chosen bonds, the layers and a small dipole, and kept it from crystallising. It was chosen from several such quenches for a clean gap and a weak field in the channel, in r²SCAN. r²SCAN made and undid 24 defects in it, to let it settle, and relaxed its atoms and its period. A real interface has many local structures, and this is only one model.", "method": "Plane-wave PAW DFT in our DFT code, with waves that fade out about a cutoff of 510 eV and end at 561, the one k-point (¼, ¼, ¼) and 0.01 eV of Gaussian smearing. The meta-GGA r²SCAN and the screened hybrid HSE06 each relaxed all the atoms, at a fixed lattice. The learned potential PET-MAD, which knows no charge, relaxed 12 starts of the bare defect and 16 with the passivant, and proposed their forms. Rough neutral single points, and then the relaxed states' orbitals, suggested which charges could be stable with the Fermi level between about -1.6 and 2.7 eV on HSE06's scale below. No charge past ±4 was tried, nor past ±2 in a cell that differs from the clean one only by an O atom or an added H. r²SCAN relaxed the likeliest forms, and any that were built by rule, with the charge +1, 0 or −1 when bare and +2, +1, 0, −1 or −2 with the passivant. HSE06 relaxed the lowest of them, and further starts. Each charge's lowest state was then solved again with a free spin and a search for lower electronic states. A charge counts only if it stays at the defect, and its periodic images are removed by this study's own solution of Komsa and Pasquarello's model for layered dielectrics. The single points are only of the charges that HSE06 holds. So small a cell can't show a shallow level. A layer's band edges are calculated apart, in the same functional on a k-mesh, and lined up by the potential at its inner atoms. They are the bulk material's, and lack a thin layer's confinement, though a monolayer's are those of the lone sheet. A crystal's have r²SCAN's shift from spin–orbit coupling, which nothing else has, and a glass's lie in the tails of its bands. No energy has vibrations or temperature.", "known_errors": "Against 10 measured activation energies of H₂'s reaction with dangling bonds and of the H's loss, with zero-point terms, HSE06 was 0.35 eV off on average (16% of their size). That missed our marks, but beat predicting no change between like cases. The others' mean misses were: HISS 0.36 eV (17%), r²SCAN 0.39 eV (18%). At the Si and Ge of a channel, its barriers counted from H₂ in the gas were on average 0.33 eV too low (21%), and its energies to free an H atom 0.48 eV too high (18%). Some of the measured barriers count from H₂ dissolved in the oxide, which could move that first error by 0.1 eV (6%) either way. Those are all in Si, SiGe, SiC or SiO₂, and no other material's, passivant's or step's energy was checked. r²SCAN's anharmonic X–H stretches were on average 2.6% from 12 measured ones, some of them on free surfaces. That failed our check, as it did no better between like cases than predicting no change. Against 10 measured levels of dangling bonds at Si and SiC under SiO₂, HSE06 was 0.58 eV off on average (28% of the gap). That failed our check, as it did no better between like cases than predicting no change. On Si its +1/0 levels were on average 0.31 eV too low (28%), and its 0/−1 levels 0.13 eV too high (12%). On SiC those of a C adatom over a second-layer C, which may not be the measured centre, were 2.01 eV too high (62%). Against 46 measured levels of main-group defects in bulk crystals, placed in the middle of such stacks' channels, HSE06 gave a value for 43, and was 0.13 eV off on average (7% of the gap). That missed our marks, but beat predicting no change between like cases. Against 24 measured levels of transition metals placed likewise, HSE06 was 0.18 eV off on average (13% of the gap). That passed our check. Against 9 measured levels in insulators, which are less surely assigned, HSE06 gave a value for 7, and was 0.54 eV off on average (8% of the insulator's calculated gap), mostly too low. That missed our marks, but beat predicting no change between like cases. Against 36 measured valence offsets at insulators, HSE06 was 0.73 eV off on average (36% of their size), mostly too low. That missed our marks, but beat predicting no change between like cases. HSE06's isotropic hyperfine couplings were a median of 22% from 9 measured ones. That missed our marks, but beat predicting no change between like cases. This stack's HSE06 barrier for holes from GaAs into amorphous Al₂O₃, as a mean over its interfaces, is 0.04 eV (1%) under the median of 3 laboratories' measurements, which span 0.7 eV. This stack's HSE06 barrier for electrons from the valence edge of GaAs into amorphous Al₂O₃, as a mean over its interfaces, is 0.83 eV (24%) under the median of 2 laboratories' measurements. A 4×4 k-mesh moved r²SCAN's formation energies of seven defects by up to 0.03 eV (about 1%) in a stack on Si that is 12 Å wide, and a Si vacancy's by 0.18 eV (about 5%) in one of 11 Å. The search for forms had one round unless the method says two, and it can miss a lower one, above all in a glass. After one round, a harder search put some charge over 0.1 eV lower in r²SCAN in 18 of 70 random defects, by 0.55 eV on average (19% of those formation energies) and up to 1.3. After two, a third round did so in 8 of 50 others, by 0.47 eV on average (23% of those formation energies) and up to 1.0. A state with fewer than two unpaired electrons had our DFT code's light search for lower electronic states, and its standard one lowered none of 180 such states. In 139 defects, VASP's r²SCAN levels on the same structures differed by 0.02 eV on average (0.8% of the first layer's HSE06 gap). In 73 cases drawn at random, a wider search from another seed found a passivated form over 0.1 eV lower in r²SCAN for 21, by up to 3.44 eV (74% of its binding energy). In 69 cases, VASP's r²SCAN binding energy on the same structures differed by 0.03 eV on average (0.5%).", "notes": ["Bare: In charge +1 the atoms ended in different forms in HSE06 and r²SCAN, so part of their difference is one of structure.", "With the passivant: At a level outside the gap of GaAs, one of the two charges would in time give its carrier to those bands. It stays at the defect here, since this thin cell's gap is wider or its own atoms hold it."], "conventions": "Edges, levels and orbitals count from each functional's own valence edge of GaAs, where that layer comes nearest to the bare defect. A built-in field makes that edge vary with depth, which moves any energy that changes the charge. A binding energy is what it takes to remove the passivant, and a reaction energy is negative where passivation gives energy off. A solid element has its r²SCAN structure, a dense k-mesh, and no spin unless it's Cr, Mn, Fe, Co or Ni. A hybrid's energy for a metal is a doubtful zero, as the program often warned there of an unstable state, and its search lowered Co and Ni by 0.1 to 0.3 eV an atom. An energy at an edge or at mid-gap has the Fermi level there in GaAs, and each defect in its lowest held charge. Atoms keep their numbers in the clean stack, added ones follow those, and z runs across the layers. Each near atom is at its periodic image nearest the defect, so a bond may cross the cell's edge. An IAO charge is an atom's charge in our DFT code's intrinsic atomic orbitals.", "band_edges_eV": {"HSE06": {"GaAs": {"valence": 0.0, "conduction": 1.25}, "amorphous Al₂O₃": {"valence": -2.76, "conduction": 2.68}}, "HISS": {"GaAs": {"valence": 0.0, "conduction": 1.62}, "amorphous Al₂O₃": {"valence": -3.26, "conduction": 3.24}}, "TASK": {"GaAs": {"valence": 0.0, "conduction": 1.56}, "amorphous Al₂O₃": {"valence": -2.34, "conduction": 3.78}}, "r²SCAN": {"GaAs": {"valence": 0.0, "conduction": 0.85}, "amorphous Al₂O₃": {"valence": -2.14, "conduction": 2.24}}, "G₀W₀ from HSE06, in the bulk crystal, on HSE06's scale, with no like correction to the defect's levels": {"known_error": "G₀W₀'s edges aren't shown to be better than the hybrids'. It has no vertex terms or vibrations, its gap of Si is 1.41 eV, or 26% over the 1.12 measured at room temperature, and a start from r²SCAN made seven crystals' gaps 6 to 15% narrower.", "GaAs": {"valence": -0.58, "conduction": 0.91}}}, "reaction_energy_at_mid-gap_eV": {"exchanging atoms with Ge and α-Ga": {"HSE06": 0.65, "HISS": 0.84, "r²SCAN": 0.52}}, "effect on the gap of GaAs": {"bare, it has a deep level in the gap; with the passivant, it has a deep level in the gap": ["HSE06", "HISS"], "bare, it has a deep level in the gap; with the passivant, it is neutral across the gap": ["TASK", "r²SCAN"]}, "lowest_held_charges_as_the_Fermi_level_rises_through_that_gap": {"bare": {"HSE06": ["+1", "−1"], "HISS": ["+1", "−1"], "TASK": ["+1", "0", "−1"], "r²SCAN": ["+1", "0"]}, "passivated": {"HSE06": ["+1", "0"], "HISS": ["+1", "0"], "TASK": ["0"], "r²SCAN": ["0"]}}, "charge_transition_levels_eV": {"bare": {"+1/0, which are never the lowest together in HSE06": {"HSE06": 1.15, "HISS": 1.4, "TASK": 1.02, "r²SCAN": 0.78}, "+1/−1": {"HSE06": 1.13, "HISS": 1.33, "TASK": 1.1, "r²SCAN": 0.85}, "0/−1, which are never the lowest together in HSE06": {"HSE06": 1.12, "HISS": 1.26, "TASK": 1.19, "r²SCAN": 0.92}}, "passivated": {"+2/+1": {"HSE06": -0.24, "HISS": -0.14, "TASK": -0.49, "r²SCAN": -0.49}, "+1/0": {"HSE06": 0.04, "HISS": 0.22, "TASK": -0.1, "r²SCAN": -0.16}}}, "agreement_of_the_functionals": {"all_give_the_reaction_with_the_elements_one_sign": true}, "bare_at_mid-gap_in_HSE06": [{"charge": "+1", "net_spin_moment_mu_B": 0, "atoms": [{"atom": "Ga103", "bonds_angstrom": {"O106": 1.853, "As92": 2.348, "As93": 2.398}, "bond_angles_degrees": [110.6, 118.6, 124.0], "iao_charge": 0.59, "iao_charge_in_the_clean_stack": 0.43}, {"atom": "O110", "bonds_angstrom": {"Al181": 1.739, "Ga98": 1.808}, "bond_angles_degrees": [151.2], "iao_charge": -0.88, "iao_charge_in_the_clean_stack": -0.82}, {"atom": "Al192", "bonds_angstrom": {"O189": 1.794, "O168": 1.856, "O135": 1.871, "O111": 1.881, "O255": 1.959}, "iao_charge": 1.31, "iao_charge_in_the_clean_stack": 1.28}], "broken_bonds_angstrom": {"O110–Al192": 3.1}, "largest_move_of_a_host_atom_angstrom": {"within 5 Å": 0.83, "beyond": 0.28}, "included_correction_for_periodic_images_eV": 0.04}], "passivated_in_HSE06": [{"charge": "+2", "net_spin_moment_mu_B": 0, "atoms": [{"atom": "Ge258", "bonds_angstrom": {"O106": 1.774, "As92": 2.328, "As93": 2.399}, "bond_angles_degrees": [112.2, 117.9, 124.1], "iao_charge": 0.79}, {"atom": "Al247", "bonds_angstrom": {"O227": 1.826, "O143": 1.833, "O196": 1.849, "O198": 1.885, "O237": 2.196}, "iao_charge": 1.31, "iao_charge_in_the_clean_stack": 1.28}, {"atom": "O251", "bonds_angstrom": {"Al254": 1.865, "Al137": 1.911, "Al201": 2.083}, "bond_angles_degrees": [82.2, 127.4, 148.3], "iao_charge": -0.89, "iao_charge_in_the_clean_stack": -0.87}], "new_bonds_angstrom": {"As92–Ge258": 2.33, "As93–Ge258": 2.4, "O106–Ge258": 1.77, "Al137–O227": 2.11}, "broken_bonds_angstrom": {"Al247–O251": 2.39}, "largest_move_of_a_host_atom_angstrom": {"within 5 Å": 0.29, "beyond": 0.41}, "localised_orbitals": [{"eV": 0.49, "spin": "both", "filling": 0.0, "share_on_the_near_atoms": 0.79, "largest_shares": {"Ge258": 0.41, "As92": 0.1, "As93": 0.08}}, {"eV": 1.15, "spin": "both", "filling": 0.0, "share_on_the_near_atoms": 0.59, "largest_shares": {"Ge258": 0.14, "As93": 0.13, "As92": 0.11, "Ga102": 0.07}}], "included_correction_for_periodic_images_eV": 0.17}, {"charge": "+1", "net_spin_moment_mu_B": 1, "atoms": [{"atom": "Ge258", "bonds_angstrom": {"O106": 1.86, "As92": 2.43, "As93": 2.467}, "bond_angles_degrees": [102.2, 111.0, 113.7], "iao_charge": 0.56}], "new_bonds_angstrom": {"As92–Ge258": 2.43, "As93–Ge258": 2.47, "O106–Ge258": 1.86}, "largest_move_of_a_host_atom_angstrom": {"within 5 Å": 0.12, "beyond": 0.11}, "hirshfeld_spins": {"Ge258": 0.43, "As92": 0.14, "As93": 0.11}, "hyperfine_couplings_MHz": [{"atom": "Ge258", "isotope": "Ge-73", "isotropic": -248.2, "principal_values": [-292.4, -226.8, -225.3]}, {"atom": "As92", "isotope": "As-75", "isotropic": 23.7, "principal_values": [-35.1, -29.1, 135.2]}, {"atom": "As93", "isotope": "As-75", "isotropic": 31.2, "principal_values": [-12.4, -7.5, 113.6]}, {"atom": "As76", "isotope": "As-75", "isotropic": 34.5, "principal_values": [22.1, 23.3, 58.2]}], "localised_orbitals": [{"eV": 0.55, "spin": "down", "filling": 0.0, "share_on_the_near_atoms": 0.76, "largest_shares": {"Ge258": 0.35, "As92": 0.14, "As93": 0.11}}], "included_correction_for_periodic_images_eV": 0.05}, {"charge": "0", "net_spin_moment_mu_B": 0, "atoms": [{"atom": "Ge258", "bonds_angstrom": {"O106": 1.972, "As92": 2.51, "As93": 2.534}, "bond_angles_degrees": [93.6, 103.4, 103.5], "iao_charge": 0.38}], "new_bonds_angstrom": {"As92–Ge258": 2.51, "As93–Ge258": 2.53, "O106–Ge258": 1.97}, "largest_move_of_a_host_atom_angstrom": {"within 5 Å": 0.07, "beyond": 0.02}, "included_correction_for_periodic_images_eV": 0.0, "near_atoms_angstrom": {"Ge258": [0.0, 0.0, 0.0], "O106": [1.14, 1.48, 0.63], "As92": [-1.44, 1.5, -1.41], "As93": [1.45, -1.18, -1.7], "Al137": [0.31, 1.95, 2.24], "O211": [-0.57, 0.37, 2.93], "O112": [-1.19, 2.71, 1.34], "Al181": [-1.12, -1.66, 2.8], "O242": [0.87, -1.9, 2.74], "Ga104": [2.69, 2.33, 0.02], "O110": [-2.62, -1.8, 1.67], "O179": [1.84, 1.23, 3.07], "Ga102": [2.7, -2.77, -0.44], "Al147": [1.72, -0.48, 3.48], "Ga84": [-2.71, 0.03, -2.86], "O114": [3.2, -1.99, 1.14], "Ga85": [0.0, -2.71, -2.9]}}], "charges_tried_and_not_held_with_the_passivant": {"r²SCAN": {"−1": "an electron lay in the stack's own empty states, wholly or in part", "−2": "an electron lay in the stack's own empty states, wholly or in part"}}, "run_times": ["r²SCAN relaxation in our DFT code, 12 runs (256 to 257 atoms): 99 to 573 s each on 16 vCPUs (AMD EPYC, Intel Xeon).", "search of the defect's forms with the learned potential PET-MAD, 2 runs (256 atoms): 290 to 332 s each on 16 vCPUs (AMD EPYC).", "r²SCAN single point with a search for lower states in our DFT code, 4 runs (256 to 257 atoms): 109 to 255 s each on 32 vCPUs (AMD EPYC).", "r²SCAN rough single points on the proposed forms in our DFT code, 3 runs (256 atoms): 78 to 241 s each on 16 vCPUs (AMD EPYC).", "HSE06 relaxation in our DFT code, 2 runs (256 to 257 atoms): 25 to 29 s each on one H200.", "HSE06 single point with a search for lower states in our DFT code, 3 runs (256 to 257 atoms): 46 to 70 s each on one H200.", "HSE06 relaxation in our DFT code, 5 runs (256 atoms): 19 to 37 s each on one H100.", "HSE06 single point with a search for lower states in our DFT code, 4 runs (256 atoms): 49 to 73 s each on one H100.", "HISS single point with a search for lower states in our DFT code, 4 runs (256 to 257 atoms): 70 to 120 s each on one H200.", "TASK single point with a search for lower states in our DFT code, 4 runs (256 to 257 atoms): 106 to 202 s each on 32 vCPUs (AMD EPYC).", "r²SCAN relaxation in our DFT code, 11 runs (256 to 257 atoms): 15 to 41 s each on one H100.", "r²SCAN single point with a search for lower states in our DFT code, 3 runs (256 atoms): 21 to 23 s each on one H100.", "HISS single point with a search for lower states in our DFT code, 3 runs (256 atoms): 64 to 97 s each on one H100.", "TASK single point with a search for lower states in our DFT code, 3 runs (256 atoms): 14 to 27 s each on one H100."]}